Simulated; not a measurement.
{"formula": "ZnGeP2", "space_group": "I-42d", "property": "a first look at the phonon spectrum and its stability", "method": {"name": "harmonic phonons in a learned potential, starting from the crystal as relaxed in r²SCAN", "program": "the learned potential PET-MAD", "settings": {"potential": "PET-MAD"}, "run_in": "PET-MAD", "by_quantity": ["standard entropy: PET-MAD, harmonic, on a structure that the potential relaxed and DFT didn't, at 298 K", "heat capacity: PET-MAD, harmonic, at constant volume, on a structure that the potential relaxed and DFT didn't, at 298 K", "highest phonon at Γ without LO–TO splitting: PET-MAD, harmonic, on a structure that the potential relaxed and DFT didn't"], "in_general": "The potential, and not DFT, relaxes the crystal. Force constants come from moving each atom in a supercell. A potential has no electric fields or spins, so the LO–TO splitting is missing. In PET-MAD, 14 of 217 non-magnetic crystals known at room temperature have imaginary modes, and nine in ten of the stable ones' entropies lie within 8% of measured ones (CRC Handbook; Robie and Hemingway, 1995). The potential gives the forces, and no DFT is run. Our own scripts relax the crystal, and find the force constants and frequencies at the calculated wavevectors. phonopy interpolates, and the scripts sum over its modes."}, "notes": ["Harmonic phonons in the learned potential PET-MAD, which learned r²SCAN, from moving each atom in a supercell at least 15 Å across. The potential itself relaxed the crystal, to 19.99 Å³ per atom, and every value here is for that structure, which DFT didn't relax. The potential has no electric fields, so a polar insulator's LO–TO splitting is missing, and the top of its spectrum may be too low.", "Dispersion: every mode's frequency in cm⁻¹ along three lines from Γ, in the reciprocal axes of the conventional cell, up to the wave that doubles the primitive cell. A point with * is interpolated."], "structure": {"cell": {"a": 5.447, "c": 10.73}, "sites": [["Zn", "4a", 0, 0, 0], ["Ge", "4b", 0, 0, 0.5], ["P", "8d", 0.2542, 0.25, 0.125]], "relaxed_in": "r²SCAN", "starting_structure": "a measured one from the Crystallography Open Database"}, "values": {"has_no_imaginary_phonon_by_a_learned_potential": true, "lowest_optical_phonon_at_Γ_(negative_if_imaginary)_by_a_learned_potential_in_cm⁻¹": 100, "highest_phonon_at_Γ_without_the_LO_shift_by_a_learned_potential_in_cm⁻¹": 371, "lowest_phonon_among_the_waves_that_double_the_cell_(negative_if_imaginary)_by_a_learned_potential_in_cm⁻¹": 76, "most_imaginary_phonon_(negative_or_0_if_there_is_none)_by_a_learned_potential_in_cm⁻¹": 0, "top_of_the_phonon_spectrum_by_a_learned_potential_in_cm⁻¹": 378, "mean_phonon_frequency_by_a_learned_potential_in_cm⁻¹": 234, "ratio_of_the_lowest_phonon_gap's_upper_edge_to_its_lower_(1_if_there_is_no_gap)_by_a_learned_potential": 1.25, "zero-point_energy_by_a_learned_potential_in_meV_per_atom": 43.5, "vibrational_entropy_at_298_K_by_a_learned_potential_in_J/(K·mol_of_atoms)": 27.1, "harmonic_heat_capacity_at_298_K_by_a_learned_potential_in_J/(K·mol_of_atoms)": 22.1}, "notes_on_the_results": {"notes": ["Stability: no mode is imaginary at the wavevectors that were calculated, and the interpolation finds none between them, though it can miss a weak instability to a uniform strain.", "At Γ the optical modes are at 100 (×2), 121, 122, 138 (×2), 197 (×2), 232, 304, 308, 316 (×2), 328, 343 (×2), 347, 352 (×2), 366 and 371 cm⁻¹. The whole spectrum's top is 378 cm⁻¹.", "On the zone's boundary, where a wave doubles the cell, the lowest mode at each point is 76 cm⁻¹ at q = (1/2, 1/2, 0), 85 cm⁻¹ at q = (1/2, 0, 1/2) and 86 cm⁻¹ at q = (0, 0, 1). The softest has 47% of its kinetic energy on Zn, 28% on Ge and 26% on P. Zn moves furthest. Here q is in the reciprocal axes of the conventional cell.", "Branches, with each element's share of their kinetic energy: 12 from 0 to 232 cm⁻¹ (43% Zn, 39% Ge, 18% P); 12 from 290 to 378 cm⁻¹ (82% P, 11% Ge). The gap between them is 58 cm⁻¹ wide, and the frequency of its upper edge is 1.25 times that of its lower edge.", "The mean frequency is 234 cm⁻¹. By element it is 153 for Zn, 186 for Ge and 299 for P. At 298 K the root-mean-square displacement along one axis, averaged over all directions, is 0.096 Å for Zn, 0.083 Å for Ge and 0.084 Å for P.", "The zero-point energy is 43.5 meV per atom, and the vibrational free energy, with it, is 3 meV per atom at 298 K, −110 at 600 K and −318 at 1000 K. At 298 K the entropy is 27.1 and the heat capacity at constant volume 22.1 J/(K·mol of atoms), which is 88% of 3R. These leave out anharmonicity, thermal expansion and any part of the electrons or spins.", "Along (ζ, 0, 0), ζ = 0: 0 (×3), 100 (×2), 121, 122, 138 (×2), 197 (×2), 232, 304, 308, 316 (×2), 328, 343 (×2), 347, 352 (×2), 366, 371; ζ = 1/4*: 50, 55, 80, 104, 108, 115, 123, 136, 136, 191, 193, 220, 299, 311, 318, 319, 325, 332, 344, 354, 359, 363, 367, 372; ζ = 1/2: 86, 87, 89, 94, 120, 125, 130, 135, 151, 179, 184, 201, 290, 311, 313, 326, 327, 335, 346, 348, 365, 366, 370, 372; ζ = 3/4*: 87, 88, 96, 101, 103, 109, 114, 117, 163, 164, 201, 211, 298, 309, 320, 326, 336, 341, 347, 348, 359, 362, 366, 366; ζ = 1: 86 (×2), 87 (×2), 104 (×2), 104 (×2), 157 (×2), 219 (×2), 312 (×2), 325 (×2), 344 (×2), 348 (×2), 350 (×2), 364 (×2).", "Along (ζ, ζ, 0), ζ = 0: as above; ζ = 1/8*: 29, 39, 62, 99, 107, 117, 123, 136, 137, 193, 195, 226, 302, 310, 317, 317, 326, 336, 344, 351, 356, 361, 366, 371; ζ = 1/4: 55, 76, 96, 98, 105, 116, 123, 124, 139, 192, 199, 215, 297, 313, 318, 320, 326, 334, 344, 349, 363, 364, 366, 377; ζ = 3/8*: 76, 83, 86, 93, 97, 99, 109, 137, 155, 193, 210, 213, 298, 312, 317, 320, 334, 341, 345, 347, 356, 360, 366, 375; ζ = 1/2: 76 (×2), 80 (×2), 90 (×2), 126 (×2), 180 (×2), 216 (×2), 306 (×2), 317 (×2), 344 (×2), 346 (×2), 353 (×2), 366 (×2).", "Along (0, 0, ζ), ζ = 0: as above; ζ = 1/4*: 29 (×2), 42, 99 (×2), 119, 120, 133 (×2), 201 (×2), 226, 306, 310, 316 (×2), 336, 344 (×2), 349, 352 (×2), 365, 372; ζ = 1/2: 55 (×2), 81, 96 (×2), 114 (×2), 121 (×2), 210 (×2), 211, 311, 314 (×2), 316, 345 (×2), 345, 351 (×2), 352, 361, 373; ζ = 3/4*: 74 (×2), 93 (×2), 105, 107, 109 (×2), 122, 188, 217 (×2), 312 (×2), 317, 324, 344, 347 (×2), 351 (×2), 351, 358, 372; ζ = 1: 86 (×2), 87 (×2), 104 (×2), 104 (×2), 157 (×2), 219 (×2), 312 (×2), 325 (×2), 344 (×2), 348 (×2), 350 (×2), 364 (×2)."]}, "run_times": {"this_calculation": ["The learned potential PET-MAD, relaxation, and finite-displacement phonons in a supercell (256 atoms, 48 displacements): 57 s on 4 vCPUs (AMD EPYC).", "phonopy, phonon spectrum and thermal properties from given force constants (8 atoms): 2 s on 4 vCPUs (Intel Xeon).", "phonopy, phonon dispersion from given force constants (8 atoms): 2 s on 4 vCPUs (Intel Xeon).", "Together these used 4.1 vCPU-minutes."]}}